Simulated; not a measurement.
{"formula": "Ca4As2Se", "space_group": "Fd-3m", "property": "band gap", "method": {"name": "HSE06, without phonons or spin–orbit coupling, but for the values that name the coupling", "program": "dft", "known_error": "In our tests on 150 semiconductors to which it gave 1 to 4 eV, HSE06 missed the measured gap by 0.3 eV on average, and was up to about 1 eV too narrow in ionic ones."}, "notes": ["In our tests on 16 gaps under 4 eV, HSE06 with the coupling was 0.2 eV narrower than measured on average, and it can be 1 eV narrower in an ionic crystal."], "structure": {"origin_choice": 2, "cell": {"a": 12.198}, "sites": [["Ca", "32e", 0.2368, 0.2368, 0.2368], ["As", "16c", 0, 0, 0], ["Se", "8b", 0.375, 0.375, 0.375]], "relaxed_in": "r²SCAN+rVV10", "starting_structure": "a calculated one from the Alexandria database"}, "values": {"band_gap_eV": 1.72, "gap_type": "direct", "valence_top_at": "Γ", "conduction_bottom_at": "Γ", "least_direct_gap_eV": 1.72, "band_gap_with_spin_orbit_eV": 1.67}, "ground_state": {"method": "r²SCAN+rVV10", "program": "dft", "energy_above_hull_meV_per_atom": 128, "band_gap_eV": 1.36, "magnetic_order": "none"}, "notes_on_the_results": {"notes": ["The gap with spin–orbit coupling is HSE06's, less the 0.05 eV that the coupling takes from the gap in r²SCAN on this structure."]}, "run_times": {"this_property": ["HSE06 single point with band energies (14 atoms, 4×4×4 k-mesh, bands at 1 k-point): 32 s on 16 vCPUs (AMD EPYC).", "r²SCAN single point, 2 runs (14 atoms): 6 s (3×3×3 k-mesh) and 12 s (5×5×5 k-mesh) on 4 vCPUs (AMD EPYC).", "r²SCAN single point with band energies, 2 runs (14 atoms, 3×3×3 k-mesh): 11 s (bands at 13 k-points) and 14 s (bands at 22 k-points) on 4 vCPUs (AMD EPYC).", "r²SCAN+SOC single point with band energies (14 atoms, 3×3×3 k-mesh, with a search for the band edges over many further k-points): 8 s on 16 vCPUs (AMD EPYC).", "Together these used 14 vCPU-minutes.", "Of these, the runs added for a study of the band edges with spin–orbit coupling (methods run: r²SCAN, r²SCAN+SOC) used 5.0 vCPU-minutes.", "A calculation may also rest on runs that weren't added for it."]}}